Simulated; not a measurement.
{"formula": "Na2Np2O7", "space_group": "P2_1/c", "property": "effective masses", "method": {"name": "r²SCAN without spin–orbit coupling or phonons, as the bare bands' conductivity masses, averaged over each edge's carriers at 300 K", "program": "The DFT code and BoltzTraP2 26.3.1"}, "notes": ["A carrier's mass is the harmonic mean over directions.", "The distance to the next band is the least at one k-point, among the states within 0.1 eV of the edge.", "The moments are held in their order, which a real crystal may have lost at 300 K. Another order, even of nearly the same energy, can halve or double a heavy mass.", "Values are capped at 50 mₑ. A heavier mass is only rough, and the interpolation's noise can make it far too light.", "In reality an actinide's 5f bands are much changed by spin–orbit coupling and by correlation, which are left out, so the figures for any edge that is made of them are only a rough guide.", "Coordinates of k are in the reciprocal axes of the conventional cell.", "The remaining notes are on the crystal's structure and ground state.", "A partly filled 5f shell has several states in r²SCAN, and a calculation can end in one that is up to 0.1 eV per atom above the lowest, with another gap and another ranking of the magnetic orders.", "The ground state's moments on neptunium are the spins alone, without the orbital moments that spin–orbit coupling brings. The real moments on neptunium, and their order, may be quite different, or they may vanish.", "r²SCAN puts the filled 5f levels of neptunium too high and the empty ones too low, so the real gap may be much wider than r²SCAN's, as it was by 1.5 to 2 eV in our tests of three dioxides.", "With spin–orbit coupling a gap in r²SCAN is usually too narrow, so it needn't be nearer the real one than the gap without.", "r²SCAN can choose the wrong magnetic order, or give one to a crystal that really has none."], "caution": "Some of these results are doubtful; see the notes after them.", "values": {"electron_mass_mₑ": 1.8, "electron_masses_by_direction_mₑ": {"along b": 1.1, "along c": 1.3, "normal to the bc plane": "over 50"}, "electron_density_of_states_mass_mₑ": 4.7, "effective_density_of_conduction_states_at_300_K_per_cm3": 2.6e+20, "conduction_bottom_at": "zone-boundary point k = (0.5, 0, 0)", "distance_to_the_next_conduction_band_of_its_spin_eV": 0.02, "hole_mass_mₑ": 41, "hole_masses_by_direction_mₑ": {"along c": 14, "along b": "over 50", "normal to the bc plane": "over 50"}, "hole_density_of_states_mass_mₑ": 23, "effective_density_of_valence_states_at_300_K_per_cm3": 2.8e+21, "valence_top_at": "zone-boundary point k = (0, 0.5, 0)", "distance_to_the_next_valence_band_of_its_spin_eV": 0.0}, "structure": {"cell": {"a": 6.31, "b": 7.831, "c": 6.897, "beta": 111.71}, "sites": [["Na", "4e", 0.4969, 0.1211, 0.7621], ["Np", "4e", 0.0032, 0.1224, 0.2757], ["O", "2a", 0, 0, 0], ["O", "4e", 0.0249, 0.1385, 0.6145], ["O", "4e", 0.3111, 0.6354, 0.3285], ["O", "4e", 0.315, 0.1147, 0.3802]], "relaxed_in": "r²SCAN", "starting_structure": "a guess, made by putting other elements into another crystal's structure, and relaxing or resizing it with learned potentials"}, "ground_state": {"method": "r²SCAN", "program": "dft", "energy_above_hull_meV_per_atom": 0, "magnetic_order": "antiferromagnetic"}, "notes_on_the_results": {"notes": ["Electrons, whose edge lies at the zone-boundary point k = (0.5, 0, 0): 1.09 mₑ along b, 1.29 along c and 33000 normal to the bc plane, with a harmonic mean of 1.78. Their density-of-states mass, with all bands and valleys, is 4.73 mₑ. At the edge's own wavevector, the next band of its spin lies 0.04 eV higher. Among the states within 0.1 eV of the edge, that vertical distance falls to about 0.02 eV.", "Holes, whose edge lies at the zone-boundary point k = (0, 0.5, 0): 14.3 mₑ along c, 400 along b and 2900 normal to the bc plane, with a harmonic mean of 41.2. Their density-of-states mass, with all bands and valleys, is 23.3 mₑ. At the edge's own wavevector, the next band of its spin lies 0.14 eV lower. Among the states within 0.1 eV of the edge, that vertical distance falls to zero.", "HSE06 puts the conduction bottom at Γ, so the electrons' masses may differ from these.", "HSE06 puts the valence top at Γ, so the holes' masses may differ from these.", "The gap of these bands, 1.11 eV, is well under HSE06's, 3.22, so their edges may be other states than the real ones, or have other shapes.", "A check of the slopes at some points suggests that the interpolation makes the holes about 10% too heavy."], "on_the_method": {"known_error": "We have no test on magnets or on bands as narrow as its holes', whose masses depend strongly on the functional, and whose real carriers often hop as small polarons."}}, "run_times": {"this_property": ["r²SCAN single point with band energies, 6 runs (22 atoms, 120 k-points, spin-polarised): from 2.4 min (bands at 1 k-point) to 5.9 min (bands at 320 k-points) on 16 vCPUs, summing to 25 min.", "BoltzTraP2, band interpolation and Boltzmann transport (22 atoms, 12 bands, 551 irreducible k-points): 8 s on 4 vCPUs (AMD EPYC).", "Together these used 6.7 vCPU-hours."]}}